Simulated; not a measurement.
{"formula": "La6PdTe2", "space_group": "P-62m", "property": "relaxed structure and formation energy", "method": {"name": "r²SCAN+rVV10", "program": "dft", "known_error": "On compounds with a large volume per atom in our tests, it missed measured formation enthalpies by 0.06 eV per atom and volumes by 1.7% on average. Its competing phases and elements may have used any of our builds. Put on one zero, their energies agreed within 0.13 meV per atom in nine of ten, but about one magnetic run in fifty ended in another state."}, "notes": ["A learned potential took the relaxation's first steps, and DFT finished it. No distortion of lower symmetry was looked for, except any that an order of spins or orbitals brings, so the crystal may be unstable against one.", "The values with spin–orbit coupling rest on a further run, with no atom moved and the spins started along c. All the others leave it out.", "The hull is built from a list of measured and predicted phases of these elements, in the same method. Most of those were relaxed by a learned potential and then loosely by DFT, which in a few left the potential's cell as it was.", "In our tests the cohesive energies of 22 transition metals missed by 0.4 eV per atom on average, and a compound carries its elements' errors in proportion.", "The states at the Fermi level are averaged over about 0.1 eV.", "A label such as La1 counts that element's sites, in the structure's order."], "caution": "Some of these results are doubtful; see the notes after them.", "structure": {"cell": {"a": 8.864, "c": 4.104}, "sites": [["La", "3f", 0.4195, 0, 0], ["La", "3g", 0.754, 0, 0.5], ["Pd", "1a", 0, 0, 0], ["Te", "2d", "1/3", "2/3", 0.5]], "relaxed_in": "r²SCAN+rVV10", "before_relaxation": {"source": "a calculated one from the Alexandria database", "space_group": "P-62m", "cell": {"a": 8.908, "c": 4.086}, "sites": [["La", "3f", 0.4198, 0, 0], ["La", "3g", 0.7525, 0, 0.5], ["Pd", "1a", 0, 0, 0], ["Te", "2d", "1/3", "2/3", 0.5]]}}, "values": {"formation_energy_eV_per_atom": -1.001, "energy_above_hull_meV_per_atom": 13, "cohesive_energy_eV_per_atom": 4.87, "band_gap_eV": 0.0, "states_at_fermi_level_per_eV_per_atom": 0.81, "unenhanced_sommerfeld_coefficient_mJ_per_K2_per_mol_of_atoms": 1.9, "density_g_per_cm3": 7.11, "volume_Å3_per_atom": 31.03, "magnetic_order": "ferrimagnetic", "kind_of_order_is_decided_in_this_method": false, "net_moment_μB_per_formula_unit": 0.28, "formation_energy_with_spin_orbit_eV_per_atom": -0.998, "band_gap_with_spin_orbit_eV": 0.0, "states_at_fermi_level_with_spin_orbit_per_eV_per_atom": 0.8, "dimensions_of_bonding": 3, "is_polar": false, "nearest_neighbours_Å": {"La–Pd": 2.99, "La–Te": 3.36}, "neighbours": {"La1": "4 Te at 3.36 Å, 6 La (2 at 3.61 and 4 at 3.83 Å) and 1 Pd at 3.72 Å", "La2": "2 Pd at 2.99 Å (87° apart), 2 Te at 3.41 Å and 8 La (2 at 3.61, 2 at 3.78 and 4 at 3.83 Å)", "Pd": "9 La (6 at 2.99 and 3 at 3.72 Å)", "Te": "9 La (6 at 3.36 and 3 at 3.41 Å)"}, "lowest_mixture_of_other_formulas": [{"formula": "La2Te", "space_group": "I4/mmm", "share_of_atoms": 0.556, "formation_energy_eV_per_atom": -1.236, "structure_is_from": "Alexandria"}, {"formula": "La7Pd3", "space_group": "P6_3mc", "share_of_atoms": 0.37, "formation_energy_eV_per_atom": -0.515, "structure_is_from": "the Materials Project"}, {"formula": "LaTe", "space_group": "Fm-3m", "share_of_atoms": 0.074, "formation_energy_eV_per_atom": -1.842, "structure_is_from": "the Materials Project"}], "energy_above_that_mixture_meV_per_atom": 13}, "notes_on_the_results": {"notes": ["Through its 4 Te, La1 shares edges with 8 La, and corners with 16 La (La–Te–La 69 to 142°). Through its 2 Te, La2 shares edges with 2 La, and corners with 12 La (La–Te–La 69 to 142°). That count leaves out Pd.", "The formation energy is relative to double hcp La, fcc Pd (ferromagnetic in r²SCAN+rVV10, unlike the real metal; the moments lower that metal by about 10 meV per Pd atom) and trigonal Te.", "Learned potentials relaxed some other structures of this formula and put them higher, and DFT didn't calculate them, so one may still be lower. The nearest is in space group Pnma, and is estimated to lie about 40 meV per atom higher.", "The relaxed crystal is itself among the listed phases, one from Alexandria.", "The magnetic order is undecided, since a rougher run with opposed spins, which are slight within the atomic spheres, ended near or below parallel spins and wasn't followed up. DFT often gives a metal weak moments that the real one lacks, so this one's may not be real.", "In its magnetic order, a distortion shifts atoms by up to 0.02 Å, which is averaged out in the structure that is given."]}, "run_times": {"relaxation_and_ground_state": ["The learned potential PET-MAD, first guess at the structure, which DFT may not use (9 atoms): 16 s on 4 vCPUs (AMD EPYC).", "r²SCAN+rVV10 single point, 9 runs (9 atoms): from 13 s (144 k-points, light settings) to 62 s (144 k-points, spin-polarised, light settings) on 4 vCPUs (AMD EPYC), summing to 5.8 min.", "r²SCAN+rVV10 single point, 11 runs (spin-polarised, light settings): from 20 s (9 atoms, 128 k-points) to 5.4 min (18 atoms, 64 k-points) on 16 vCPUs (AMD EPYC), summing to 19 min.", "r²SCAN+rVV10 relaxation, 10 runs: from 23 s (9 atoms, 225 k-points, 6 steps) to 13 min (18 atoms, 216 k-points, spin-polarised, 4 steps) on 16 vCPUs (AMD EPYC), summing to 31 min.", "r²SCAN+rVV10 single point with band energies (18 atoms, 216 k-points, bands at 150 k-points, spin-polarised): 12 min on 16 vCPUs (AMD EPYC).", "r²SCAN+rVV10 single point with density of states (18 atoms, 32 k-points, 256-point k-mesh for the density of states, spin-polarised): 5.0 min on 16 vCPUs (AMD EPYC).", "r²SCAN+rVV10+SOC single point with density of states (18 atoms, 32 k-points, 256-point k-mesh for the density of states): 21 min on 16 vCPUs (AMD EPYC).", "Together these used 24 vCPU-hours."]}}